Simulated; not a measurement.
{"formula": "RbNdP4O12", "space_group": "C2/c", "property": "large polarons", "method": {"name": "r²SCAN, by Fröhlich's model and Feynman's solution of it, from the band masses, the Born charges and the vibrations at Γ", "program": "our DFT code", "known_error": "In our tests on six simple semiconductors and halides, the electrons' coupling lay within 20% of the value that follows from measurements in five (listed by Devreese, arXiv:cond-mat/0004497) and was half of it in CuCl (whose measured phonon we took from memory), and holes, edges of d or f bands and compounds of Pb, Bi or Po weren't tested; none of those tests used our PAW files with 4f in the core."}, "notes": ["With 4f held in the core, the band edges are those of the other electrons, and the real crystal may have a 4f level between them.", "Masses are in electron masses, at the polar phonons' energy from each band edge, and α is the Fröhlich coupling. The model leaves out short-range forces, which can trap a carrier whatever its α.", "Here k is in the reciprocal vectors of the cell that is given.", "The remaining notes are on the crystal's structure and ground state.", "Nd is calculated as trivalent, with its 4f electrons held in the core, so their moment and levels are left out. Its PAW file is pslibrary's, regenerated with an added f projector that was set by agreement with VASP.", "The gap in r²SCAN is usually too narrow, but the 4f levels that are left out, above all Pr's and Tb's, can really lie inside a wide gap, and make the real one narrower still."], "caution": "Some of these results are doubtful; see the notes after them.", "values": {"electron_frohlich_coupling": 3.4, "electron_polaron_binding_meV": 165, "electron_polaron_mass_m_e": 1.1, "hole_frohlich_coupling": null, "hole_polaron_binding_meV": null, "hole_polaron_mass_m_e": null, "mean_longitudinal_polar_phonon_meV": 46}, "structure": {"cell": {"a": 7.905, "b": 12.802, "c": 10.685, "beta": 110.98}, "sites": [["Rb", "4e", 0, 0.1868, 0.25], ["Nd", "4e", 0, 0.8783, 0.25], ["P", "8f", 0.0388, 0.3339, 0.9922], ["P", "8f", 0.2167, 0.477, 0.441], ["O", "8f", 0.0624, 0.2528, 0.6064], ["O", "8f", 0.0674, 0.4316, 0.9098], ["O", "8f", 0.0977, 0.3753, 0.4376], ["O", "8f", 0.1488, 0.0089, 0.4208], ["O", "8f", 0.2066, 0.3037, 0.1049], ["O", "8f", 0.2234, 0.0318, 0.6749]], "relaxed_in": "r²SCAN", "starting_structure": "a measured one from the Crystallography Open Database"}, "ground_state": {"method": "r²SCAN", "program": "our DFT code", "energy_above_hull_meV_per_atom": 0, "magnetic_order_without_4f_moments": "none"}, "notes_on_the_results": {"notes": ["ε∞ is 2.58 and ε₀ is 6.95, and 1/ε∞ − 1/ε₀, as a mean over directions, is 0.242. The longitudinal polar modes that screen most lie between 12 and 160 meV. One mean stands for them only roughly.", "Electrons, at Γ: the conductivity mass is 0.52, and α uses ⟨√m⟩² = 0.52. Summed over the polar modes, α is 3.40, and with a mean phonon of 46 meV the length √(ħ/2mω) is 12.6 Å. The polaron is bound by 165 meV, and its mass is 1.1.", "Holes, at Γ: the conductivity mass is 5.7, and α uses ⟨√m⟩² = 9.0. Summed over the polar modes, α is 14.63, and with a mean phonon of 45 meV the length √(ħ/2mω) is 3.1 Å. The polaron is bound by 1150 meV, and its mass is 26000. With the band's anisotropy, the coupling is taken to add to the polaron's mass as α = 22.37 would in a round band. By direction and band, the masses run from about 2.1 to 43 or more, so one mass stands for them only roughly. The polaron's binding and mass are unsure, since so strongly coupled a carrier may well trap itself and hop, which a large polaron's model doesn't describe. None of these numbers for the holes counts as a value, since in r²SCAN another valley at a point near k = (0.5, 0.51, 0), or a flat stretch of the band, lies within 0.05 eV of their edge, and the model leaves that out."]}, "run_times": {"this_property": ["Our DFT code, r²SCAN DFPT Γ-point phonons, permittivity and Born charges with their ground state (36 atoms, 3×3×3 k-mesh): 20 min on 16 vCPUs (AMD EPYC).", "Our DFT code, r²SCAN single point with band energies, 3 runs (36 atoms, 3×3×3 k-mesh): from 18 s (bands at 17 k-points) to 33 s (bands at 105 k-points) on 16 vCPUs (Intel Xeon), summing to 72 s.", "Together these used 5.7 vCPU-hours."]}}